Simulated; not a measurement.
{"formula": "Sb2S3", "space_group": "R-3m", "property": "electronic permittivity and Born charges", "method": {"name": "HSE06 perturbation theory, with the ions held, on the structure from r²SCAN+rVV10", "program": "dft", "known_error": "In our tests of HSE06 on 19 crystals without moments, the electronic permittivity was typically 2% from the measured one, and at worst 35% too low."}, "notes": ["The indices and the reflectance, at normal incidence, hold well below the gap and above the vibrations, and the polarisability is by Clausius and Mossotti's relation. A single permittivity is a mean over directions, and the single index and the reflectance follow from the mean electronic permittivity. The principal indices are listed lowest first, and the birefringence is their spread.", "Tensors have x along a and y in the plane of a and b, and a Born tensor is that of the atom at its site's listed position, with a row for each direction of the field. An element's sites are numbered in the structure's order.", "The structure's stability wasn't tested in HSE06.", "The values leave out spin–orbit coupling.", "The remaining notes are on the crystal's structure and ground state.", "Without spin–orbit coupling, a narrow gap in r²SCAN+rVV10 of a compound of Sb, Te, Hg or Tl can be too wide as well as too narrow."], "caution": "Some of these results are doubtful; see the notes after them.", "structure": {"cell": {"a": 3.891, "c": 27.869}, "sites": [["Sb", "6c", 0, 0, 0.3983], ["S", "3a", 0, 0, 0], ["S", "6c", 0, 0, 0.2172]], "relaxed_in": "r²SCAN+rVV10", "starting_structure": "a calculated one from the Alexandria database"}, "values": {"electronic_permittivity": 14.6, "refractive_index": 3.82, "principal_refractive_indices": [2.966, 4.186, 4.186], "birefringence": 1.22, "reflectance_below_the_gap": 0.343, "electronic_polarisability_Å3_per_formula_unit": 23.8, "electronic_permittivity_tensor": [[17.5, 0, 0], [0, 17.5, 0], [0, 0, 8.79]], "born_charges_e": [{"site": "Sb", "mean": 5.54, "tensor": [[7.21, 0, 0], [0, 7.21, 0], [0, 0, 2.19]]}, {"site": "S1", "mean": -4.06, "tensor": [[-4.84, 0, 0], [0, -4.84, 0], [0, 0, -2.51]]}, {"site": "S2", "mean": -3.51, "tensor": [[-4.79, 0, 0], [0, -4.79, 0], [0, 0, -0.94]]}]}, "measured": ["Measured on Sb2S3 (Pnma): electronic permittivity 9.5 (along c, 320 K, infrared reflectance).", "Measured on Sb2S3 (Pnma): electronic permittivity 7.2 (in the basal plane, 320 K, infrared reflectance).", "Measured on Sb2S3 (phase not stated): electronic permittivity 7.2 (single crystal, in the basal plane, 90 K, far-infrared reflectivity).", "Measured on Sb2S3 (Pnma): refractive index 3.308 (at 1550 nm, crystalline state, ellipsometry).", "Measured on Sb2S3 (stibnite, Pnma): size of the birefringence 0.61 (single crystal, at 610 nm, difference of two measured principal indices).", "Measured on Sb2S3 (stibnite, Pnma): size of the birefringence 0.37 (single crystal, at 431 nm, difference of two measured principal indices).", "Measured on Sb2S3 (stibnite, Pnma): size of the birefringence 0.75 (single crystal, at 589 nm, difference of two measured principal indices)."], "ground_state": {"method": "r²SCAN+rVV10", "program": "dft", "energy_above_hull_meV_per_atom": 76, "magnetic_order": "none"}, "notes_on_the_results": {"notes": ["Those differ slightly, which adds to the error of any difference between the runs, and can by itself fail a check.", "The field's first k-mesh was too coarse, so HSE06's response is from a finer one.", "Where the gap without exact exchange is narrow or closed, as it is here, HSE06's electronic permittivity can be far off.", "The remaining notes are on the crystal's structure and ground state.", "The crystal lies 76 meV per atom above another structure of this formula, one from the Materials Project in space group Pnma, whose strongest bonds, judged by their lengths, form chains."]}, "run_times": {"this_property": ["HSE06 single point (5 atoms, 100 k-points): 8 s on 16 vCPUs (Intel Xeon).", "HSE06 DFPT permittivity and Born charges with their ground state (5 atoms, 100 k-points): 7.2 min on 16 vCPUs (Intel Xeon).", "HSE06 DFPT permittivity and Born charges with their ground state (5 atoms, 432 k-points, further k-points of its own for the field's response): 1.7 min on 32 vCPUs (Intel Xeon).", "Together these used 2.8 vCPU-hours."]}}